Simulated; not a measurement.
{"formula": "MgZrZnAl", "space_group": "Pmmm", "property": "orbital make-up of the electronic states", "method": {"name": "r²SCAN, with Löwdin's projections of the states", "program": "our DFT code", "known_error": "In our tests on 61 crystals, our DFT code and VASP agreed within 0.05 eV on a centre and 1 point on a share nine times in ten, but another choice of orbitals often changes a share by 10 to 60% of itself, and typically moves a centre by 0.1 eV, or by 0.3 for an early metal's d and 0.7 for a metal's p."}, "notes": ["Our DFT code projects the states on free atoms' orbitals, made orthogonal by Löwdin's method, and our own script averages over energy, so counts and shares are approximate.", "A shell's centre is the mean energy of the middle 80% of its filled states, over all its element's atoms, and its marks are the means around their 10% and 90% points. Its count includes its share of the bonds, so a formally empty shell has one too.", "In our tests against measurement (in arXiv:1505.05245 and arXiv:2007.11150), r²SCAN put the d states of Zn and Cd 1.6 to 3.2 eV too high.", "Energies are from the Fermi level, and states are counted down to −17 eV. A shell may have gaps between its marks, so its centre is a mean and needn't be a level. Weight in a distant band can pull a mark far out, and the centre too.", "Densities of states are of both spins, and are converged to about 5%, except beside narrow peaks and in dips. Those at the Fermi level are averaged over about 0.1 eV, so beside a steep edge they take in its tail.", "The rest of the states lies in shells that aren't named, such as most elements' outer s, or in no orbital, as between the atoms. Most metals' empty p shells aren't projected on, so their neighbours' counts and shares take in part of that weight."], "values": {"filled_shells": {"Zr 4d": {"electrons_per_atom": 3.7, "centre_eV": -1.64, "lower_mark_eV": -4.5, "upper_mark_eV": -0.4}, "Zn 3d": {"electrons_per_atom": 9.9, "centre_eV": -7.18, "lower_mark_eV": -7.3, "upper_mark_eV": -7.1}, "Al 3p": {"electrons_per_atom": 2.8, "centre_eV": -2.52, "lower_mark_eV": -5.8, "upper_mark_eV": -0.8}}, "states_at_the_fermi_level_per_eV_per_atom": 0.35, "mean_states_per_eV_per_atom_in_ranges_from_the_fermi_level": {"−1.5 to 0 eV": 0.6, "−0.3 to 0 eV": 0.37, "0 to 0.3 eV": 0.33, "0 to 1.5 eV": 0.31}, "shares_at_the_fermi_level_percent": {"Zr 4d": 69, "Al 3p": 12, "Zn 3d": 1, "the rest": 18}, "states_at_the_fermi_level_per_eV_per_atom_of_its_element": {"Zr 4d": 0.96, "Zn 3d": 0.01, "Al 3p": 0.16}}, "structure": {"cell": {"a": 4.013, "b": 4.162, "c": 4.321}, "sites": [["Mg", "1a", 0, 0, 0], ["Zr", "1g", 0, 0.5, 0.5], ["Zn", "1f", 0.5, 0.5, 0], ["Al", "1d", 0.5, 0, 0.5]], "relaxed_in": "r²SCAN", "starting_structure": "a calculated one from the Alexandria database"}, "ground_state": {"method": "r²SCAN", "program": "our DFT code", "energy_above_hull_meV_per_atom": 55, "magnetic_order": "none"}, "notes_on_the_results": {"notes": ["Within 1.5 eV of the Fermi level the density of states, per eV and atom and averaged over about 0.1 eV, is highest (0.83) at the lower end of that range. Within 1.5 eV of the Fermi level it is lowest (0.21) at +0.95 eV."]}, "run_times": {"this_property": ["Our DFT code, r²SCAN single point with density of states (4 atoms, 648 k-points, 3,840-point k-mesh for the density of states): 32 s on 4 vCPUs (AMD EPYC)."]}}